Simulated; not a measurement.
{"material": "Fm-3m Co(100) on Pm-3m HfRu(100)", "family": "joints between two conductors", "design": {"substrate": "HfRu", "film": "Co Fm-3m", "fit": 1}, "method": "One abrupt interface between two stoichiometric slabs in vacuum, at 0 K, with the film strained to the substrate. Indices are on the axes of each space group's standard setting. Each crystal was relaxed beforehand in r²SCAN+rVV10 in VASP. The learned potential PET-MAD ranked its faces and endings, and with D3 chose the arrangement, and but for magnetic metals and some other magnets set the film's thinning and inner displacements and each slab's far face, which DFT holds as they are. r²SCAN+rVV10 in our DFT code (PAW, 480 eV, dipole correction) relaxed up to 6 Å on each side of the interface, and the same atoms of each slab alone, for up to three pairs of endings. The values are those of the pair with the highest work of separation less the cost of its two cuts, which is the potential's less what the bare slabs gain in DFT.", "check_against_measurements": {"summary": "The works were compared with published values for 30 pairs. The 6 pairs of solid elements, whose values rest on estimated surface energies, were 0.27 J/m² off (root mean square), but the 24 of a metal on a carbide, nitride or boride, mostly measured as liquid drops and then raised by 28% (the median by which the solid metals' calculated surface energies exceed their liquids' measured surface tensions), were 1.3 J/m² too high on average, and their differences hardly beat predicting none (1.15 against 1.26 J/m²). The work functions of 41 faces, nearly all of elements, were 0.31 eV off, and 0.11 eV too low on average. Works between other compounds, and the distance, are unchecked. About a fifth of the library was added after this comparison: most of its magnets, ordered alloys and semimetals, every crystal of over 24 atoms, and those with Pr, Nd or a noble gas.", "properties": {"work of separation": {"bar": "missed, with an error in a change of 1.18 J/m², against a bar of 0.45 and 1.44 for predicting no change", "least_change_taken_as_resolved": "1.45 J/m²"}, "contact potential": {"bar": "missed, with an error in a change of 0.41 eV, against a bar of 0.30 and 0.82 for predicting no change", "least_change_taken_as_resolved": "0.45 eV"}}}, "warnings": ["Nothing tests how far the two crystals would react in time, or whether this interface could be grown. Other faces, endings or oxygen contents can give very different values."], "substrate": {"formula": "HfRu", "space_group": "Pm-3m", "lattice_lengths_A": [3.219, 3.219, 3.219], "face": "(100)", "cells_in_the_ending": 1, "outer_planes_before_relaxing": "Hf, Ru at 1.6 Å", "on_the_relaxed_bare_face": "each element's outermost atom lies at a depth of 0.0 Å for Hf and 1.5 Å for Ru", "bare_work_function_eV": 4.4}, "film": {"formula": "Co", "space_group": "Fm-3m", "lattice_lengths_A": [3.502, 3.502, 3.502], "face": "(100)", "cells_in_the_ending": 1, "outer_planes_before_relaxing": "Co, Co at 1.8 Å", "note": "The lattice lengths are the unstrained crystal's, and the bare levels the strained film's.", "bare_work_function_eV": 4.35}, "fit": "8 cells of Co(100) on 5 of HfRu(100), with [010] along [012], in 51.8 Å² and 96 atoms; the film is strained by +2.8% and +2.8% in the plane and −3.0% along its normal", "values": {"work_of_separation_J_per_m2": 4.13, "shortest_distance_across_A": 2.42, "contact_potential_eV": -0.05}, "standard_errors": {}, "definitions": {"work_of_separation_J_per_m2": "The energy to part the interface into two relaxed slabs, with the film still strained.", "shortest_distance_across_A": "The shortest distance between an atom of the substrate and one of the film.", "contact_potential_eV": "The film's work function less the substrate's, on the bare faces that join."}, "search": ["the learned potential PET-MAD, with D3's dispersion, relaxed 32 placings of 2 pairs of endings, and has a work of separation of 5.50 J/m² for this one", "HfRu ends, before relaxing and in one cell of its face, in Hf, Ru at 1.6 Å", "the potential has no spin, and was given Ni in place of Co", "in the search, ferromagnetic Co kept its bulk's structure throughout"], "other_endings": ["in the same DFT with HfRu ending in Ru, Hf at 1.6 Å, which ranks 0.18 J/m² behind: contact potential +0.40 eV and work of separation 3.95 J/m², with a bare work function of 3.95 eV for HfRu and Co–Ru nearest across (its joined cell's furthest atom, of Co, moved 0.27 Å)"], "bonding": "shortest distance across 2.42 Å (Co–Hf, the film's atom first); contacts within 1.17 times their covalent radii and 0.7 Å of both atoms' shortest: Co–Hf 32.8 per nm² at 2.42–3.17 Å", "structure": {"cell_A": [[3.219, 6.439, 0.0], [-6.439, 3.219, 0.0], [0.0, 0.0, 38.4]], "symbols": "Ru Hf Ru Hf Ru Hf Ru Hf Ru Hf Ru Hf Ru Hf Ru Hf Ru Hf Ru Hf Ru Hf Ru Hf Ru Hf Ru Hf Ru Hf Ru Hf Ru Hf Ru Hf Ru Hf Ru Hf Co Co Co Co Co Co Co Co Co Co Co Co Co Co Co Co Co Co Co Co Co Co Co Co Co Co Co Co Co Co Co Co Co Co Co Co Co Co Co Co Co Co Co Co Co Co Co Co Co Co Co Co Co Co Co Co", "substrate_atoms": 40, "positions_from_the_learned_potential_A": [[-1.61, 4.82, 7.51], [-3.22, 3.22, 8.81], [-1.61, 4.83, 10.53], [-3.22, 3.22, 12.06], [-1.61, 4.83, 13.72], [-3.22, 3.22, 15.3], [-1.61, 4.83, 16.94], [-3.22, 3.22, 18.46], [-1.61, 8.04, 7.51], [-3.22, 6.43, 8.81], [-1.61, 8.05, 10.53], [-3.22, 6.44, 12.06], [-1.62, 8.05, 13.72], [-3.22, 6.44, 15.34], [-1.62, 8.06, 16.94], [-3.15, 6.58, 18.67], [-4.83, 4.82, 7.51], [-3.22, 9.65, 8.81], [-4.83, 4.83, 10.53], [0.0, 0.0, 12.06], [-4.83, 4.83, 13.72], [-0.0, 0.01, 15.34], [-4.83, 4.83, 16.94], [-0.15, 0.08, 18.67], [1.61, 4.82, 7.51], [0.0, 3.22, 8.81], [1.61, 4.83, 10.53], [0.0, 3.22, 12.06], [1.61, 4.83, 13.73], [-0.0, 3.22, 15.34], [1.6, 4.83, 16.98], [0.14, 3.15, 18.67], [-1.61, 1.61, 7.51], [0.0, 6.43, 8.81], [-1.61, 1.61, 10.53], [0.0, 6.44, 12.06], [-1.61, 1.61, 13.72], [-0.01, 6.44, 15.34], [-1.62, 1.61, 16.94], [-0.08, 6.3, 18.67], [-0.82, 4.03, 30.89], [0.79, 3.22, 29.19], [-0.82, 4.03, 27.5], [0.79, 3.22, 25.8], [-0.82, 4.03, 24.1], [0.79, 3.22, 22.4], [-0.82, 4.03, 20.71], [0.79, 7.25, 30.89], [2.4, 6.44, 29.19], [0.79, 7.25, 27.5], [2.4, 6.44, 25.8], [0.79, 7.25, 24.1], [2.4, 6.44, 22.4], [0.79, 7.25, 20.71], [-0.01, 1.61, 30.89], [-4.84, 4.03, 29.19], [-0.01, 1.61, 27.5], [-4.84, 4.03, 25.8], [-0.01, 1.61, 24.1], [-4.84, 4.03, 22.4], [-0.01, 1.61, 20.71], [-4.04, 5.64, 30.89], [-2.43, 4.83, 29.19], [-4.04, 5.64, 27.5], [-2.43, 4.83, 25.8], [-4.04, 5.64, 24.1], [-2.43, 4.83, 22.4], [-4.04, 5.64, 20.71], [1.6, 4.83, 30.89], [-3.23, 7.25, 29.19], [1.6, 4.83, 27.5], [-3.23, 7.25, 25.8], [1.6, 4.83, 24.1], [-3.23, 7.25, 22.4], [1.6, 4.83, 20.71], [-2.43, 8.86, 30.89], [-0.82, 8.05, 29.19], [-2.43, 8.86, 27.5], [-0.82, 8.05, 25.8], [-2.43, 8.86, 24.1], [-0.82, 8.05, 22.4], [-2.43, 8.86, 20.71], [-3.23, 3.22, 30.89], [-1.62, 2.42, 29.19], [-3.23, 3.22, 27.5], [-1.62, 2.42, 25.8], [-3.23, 3.22, 24.1], [-1.62, 2.42, 22.4], [-3.23, 3.22, 20.71], [-1.62, 6.44, 30.89], [-0.01, 5.64, 29.19], [-1.62, 6.44, 27.5], [-0.01, 5.64, 25.8], [-1.62, 6.44, 24.1], [-0.01, 5.64, 22.4], [-1.62, 6.44, 20.71]], "relaxed_positions_A": [[-1.61, 4.82, 7.51], [-3.22, 3.22, 8.81], [-1.61, 4.83, 10.53], [-3.22, 3.22, 12.06], [-1.61, 4.83, 13.73], [-3.22, 3.22, 15.31], [-1.61, 4.8, 16.96], [-3.22, 3.22, 18.56], [-1.61, 8.04, 7.51], [-3.22, 6.43, 8.81], [-1.61, 8.05, 10.53], [-3.22, 6.44, 12.06], [-1.61, 8.05, 13.73], [-3.22, 6.44, 15.31], [-1.62, 8.08, 16.95], [-3.14, 6.56, 18.57], [-4.83, 4.82, 7.51], [-3.22, 9.65, 8.81], [-4.83, 4.83, 10.53], [0.0, 0.0, 12.06], [-4.83, 4.83, 13.73], [-0.01, 0.01, 15.31], [-4.8, 4.84, 16.96], [-0.12, 0.09, 18.57], [1.61, 4.82, 7.51], [0.0, 3.22, 8.81], [1.61, 4.83, 10.53], [0.0, 3.22, 12.06], [1.61, 4.83, 13.74], [0.0, 3.21, 15.31], [1.61, 4.83, 16.97], [0.11, 3.14, 18.58], [-1.61, 1.61, 7.51], [0.0, 6.43, 8.81], [-1.61, 1.61, 10.53], [0.0, 6.44, 12.06], [-1.61, 1.61, 13.73], [-0.01, 6.44, 15.31], [-1.65, 1.6, 16.95], [-0.09, 6.32, 18.57], [-0.82, 4.03, 30.81], [0.79, 3.22, 29.11], [-0.82, 4.03, 27.41], [0.79, 3.22, 25.72], [-0.79, 4.05, 24.01], [0.79, 3.28, 22.27], [-0.99, 4.11, 20.63], [0.79, 7.25, 30.81], [2.4, 6.44, 29.11], [0.79, 7.25, 27.41], [2.4, 6.44, 25.72], [0.81, 7.22, 24.01], [2.4, 6.38, 22.27], [0.87, 7.41, 20.64], [-0.01, 1.61, 30.81], [-4.84, 4.03, 29.11], [-0.01, 1.61, 27.41], [-4.84, 4.03, 25.72], [-0.01, 1.61, 24.03], [-4.91, 4.01, 22.41], [-0.02, 1.61, 20.74], [-4.04, 5.64, 30.81], [-2.43, 4.83, 29.11], [-4.04, 5.64, 27.41], [-2.43, 4.83, 25.72], [-4.06, 5.66, 24.01], [-2.45, 4.9, 22.41], [-4.12, 5.46, 20.63], [1.6, 4.83, 30.81], [-3.23, 7.25, 29.11], [1.6, 4.83, 27.41], [-3.23, 7.25, 25.72], [1.6, 4.83, 24.01], [-3.29, 7.25, 22.27], [1.6, 4.83, 20.41], [-2.43, 8.86, 30.81], [-0.82, 8.05, 29.11], [-2.43, 8.86, 27.41], [-0.82, 8.05, 25.72], [-2.46, 8.83, 24.01], [-0.8, 7.99, 22.41], [-2.26, 8.78, 20.64], [-3.23, 3.22, 30.81], [-1.62, 2.42, 29.11], [-3.23, 3.22, 27.41], [-1.62, 2.42, 25.72], [-3.23, 3.22, 24.03], [-1.56, 2.44, 22.41], [-3.23, 3.22, 20.98], [-1.62, 6.44, 30.81], [-0.01, 5.64, 29.11], [-1.62, 6.44, 27.41], [-0.01, 5.64, 25.72], [-1.62, 6.44, 24.03], [0.04, 5.63, 22.27], [-1.62, 6.44, 20.74]], "largest_force_eV_per_A": 0.05}, "run_times": ["structure search with the learned potential PET-MAD and D3 (96 atoms): 104 s on 16 vCPUs (Intel Xeon).", "r²SCAN+rVV10 relaxation of a slab in our DFT code, 5 runs (40 to 96 atoms): 22 to 4,021 s each on 16 vCPUs (AMD EPYC, Intel Xeon).", "r²SCAN+rVV10 single point of a slab in our DFT code, 2 runs (96 atoms): 1,067 to 1,311 s each on 60 vCPUs (AMD EPYC, Intel Xeon).", "r²SCAN+rVV10 single point of a slab in our DFT code, 3 runs (40 to 56 atoms): 29 to 77 s each on 16 vCPUs (AMD EPYC, Intel Xeon)."]}